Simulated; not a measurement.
{"formula": "LaCeH2Br4", "space_group": "P-6m2", "property": "effective masses", "method": {"name": "r²SCAN+rVV10 without spin–orbit coupling or phonons, as the bare bands' conductivity masses, averaged over each edge's carriers at 300 K", "program": "The DFT code and BoltzTraP2 26.3.1"}, "notes": ["A carrier's mass is the harmonic mean over directions.", "The distance to the next band is the least at one k-point, among the states within 0.1 eV of the edge.", "The masses are averaged over magnetic domains.", "The moments are held in their order, which a real crystal may have lost at 300 K. Another order, even of nearly the same energy, can halve or double a heavy mass.", "Values are capped at 50 mₑ. A heavier mass is only rough, and the interpolation's noise can make it far too light.", "The magnetic cell is 4 times as large as the crystal's primitive cell. That folds the bands, so the next band can be the same one, brought from another wavevector.", "The remaining notes are on the crystal's structure and ground state.", "r²SCAN leaves the 4f electron of trivalent Ce at the Fermi level, which can make an insulator a metal. A partly filled 4f shell has several states in r²SCAN, and a calculation can end in one that is up to 0.1 eV per atom above the lowest.", "r²SCAN+rVV10 can choose the wrong magnetic order, or give one to a crystal that really has none."], "caution": "Some of these results are doubtful; see the notes after them.", "structure": {"cell": {"a": 4.065, "c": 13.958}, "sites": [["La", "1a", 0, 0, 0], ["Ce", "1b", 0, 0, 0.5], ["H", "1c", "1/3", "2/3", 0], ["H", "1f", "2/3", "1/3", 0.5], ["Br", "2h", "1/3", "2/3", 0.3618], ["Br", "2i", "2/3", "1/3", 0.1406]], "relaxed_in": "r²SCAN+rVV10", "starting_structure": "a calculated one from the Open Quantum Materials Database"}, "values": {"electron_mass_mₑ": "over 50", "electron_masses_by_direction_mₑ": {"in the ab plane": "over 50", "along c": "over 50"}, "electron_density_of_states_mass_mₑ": 28, "effective_density_of_conduction_states_at_300_K_per_cm3": 3.7e+21, "distance_to_the_next_conduction_band_of_its_spin_eV": 0.0, "hole_mass_mₑ": "over 50", "hole_masses_by_direction_mₑ": {"in the ab plane": "over 50", "along c": "over 50"}, "hole_density_of_states_mass_mₑ": 18, "effective_density_of_valence_states_at_300_K_per_cm3": 1.9e+21, "distance_to_the_next_valence_band_of_its_spin_eV": 0.0}, "ground_state": {"method": "r²SCAN+rVV10", "program": "dft", "energy_above_hull_meV_per_atom": 1, "magnetic_order": "antiferromagnetic", "kind_of_order_is_decided_in_this_method": false}, "notes_on_the_results": {"notes": ["Electrons: 120 mₑ in the ab plane and over 100000 along c, with a harmonic mean of 180. Their density-of-states mass, with all bands and valleys, is 28.1 mₑ. At the edge's own wavevector, the next band of its spin lies 0.03 eV higher. Among the states within 0.1 eV of the edge, that vertical distance falls to zero.", "Holes: 100 mₑ in the ab plane and over 100000 along c, with a harmonic mean of 150. Their density-of-states mass, with all bands and valleys, is 17.9 mₑ. At the edge's own wavevector, the next band of its spin lies 0.05 eV lower. Among the states within 0.1 eV of the edge, that vertical distance falls to zero.", "HSE06 puts a band edge in another valley, so the masses may differ from these.", "The gap of these bands, 0.96 eV, is well under HSE06's, 4.17, so their edges may be other states than the real ones, or have other shapes.", "The conduction band may be cerium's 4f, which r²SCAN misplaces.", "The interpolation failed our checks on a uniform k-mesh of 80 points, so these masses are from one of 224, with any finer points near the band edges.", "The remaining notes are on the crystal's structure and ground state.", "The magnetic order is undecided, since the states that were compared may fill their orbitals differently.", "Beside the open 4f shell of trivalent Ce, the gap in r²SCAN+rVV10 usually opens at the 4f levels, and one of this size was typically a third of HSE06's in our tests."], "on_the_method": {"known_error": "We have no test on magnets or on bands as narrow as its electrons' and holes', whose masses depend strongly on the functional, and whose real carriers often hop as small polarons."}}, "run_times": {"this_property": ["r²SCAN+rVV10 single point with band energies, 9 runs (32 atoms, 48 k-points, spin-polarised): from 2.2 min (bands at 32 k-points) to 19 min (bands at 320 k-points) on 16 vCPUs, summing to 71 min.", "BoltzTraP2, band interpolation and Boltzmann transport, 2 runs (32 atoms, 16 bands): 3 s (64 irreducible k-points) and 4 s (21 irreducible k-points) on 4 vCPUs (AMD EPYC).", "Together these used 19 vCPU-hours."]}}